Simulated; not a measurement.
{"formula": "TaAsPCl13", "space_group": "Cmc2_1", "property": "electric field gradients and quadrupole couplings", "method": {"name": "r²SCAN+rVV10", "program": "dft", "known_error": "In our tests on 74 crystals, 83 quadrupole couplings of various elements lay typically 10% from the measured ones, and within 25% four times in five, though small ones can be far off."}, "notes": ["The gradients are for atoms at rest. Vzz is the tensor's principal value of largest size. A coupling is the size of eQVzz/h, for the isotope's tabulated quadrupole moment Q (Stone, IAEA, INDC(NDS)-0833, 2021). A site's number counts its element's sites in the structure's order.", "Spin–orbit coupling is left out, which can move the gradients at and beside Ta. In our tests it moved some heavy elements' by next to nothing, and Bi's in Bi₂Se₃ by over half.", "The remaining notes are on the crystal's structure and ground state.", "In a crystal of molecules, the gap in r²SCAN+rVV10 was typically 35 to 45% narrower than by G₀W₀ in our tests."], "values": {"sites": {"Ta": {"Vzz_1e21_V_per_m2": -2.05, "asymmetry": 0.28, "isotope": "181Ta", "quadrupole_coupling_size_MHz": 157, "highest_NQR_line_MHz": 33.4}, "As": {"Vzz_1e21_V_per_m2": -17.5, "asymmetry": 0.14, "isotope": "75As", "quadrupole_coupling_size_MHz": 132, "highest_NQR_line_MHz": 66.0}, "P": {"Vzz_1e21_V_per_m2": -0.31, "asymmetry": 0.7}, "Cl1": {"Vzz_1e21_V_per_m2": 8.22, "asymmetry": 0.12, "Vzz_axis": "towards a neighbouring Ta", "isotope": "35Cl", "quadrupole_coupling_size_MHz": 16.2, "highest_NQR_line_MHz": 8.14}, "Cl2": {"Vzz_1e21_V_per_m2": 32.5, "asymmetry": 0.0, "Vzz_axis": "along c (towards a neighbouring P)", "isotope": "35Cl", "quadrupole_coupling_size_MHz": 64.3, "highest_NQR_line_MHz": 32.1}, "Cl3": {"Vzz_1e21_V_per_m2": 32.4, "asymmetry": 0.01, "Vzz_axis": "towards a neighbouring P", "isotope": "35Cl", "quadrupole_coupling_size_MHz": 64.1, "highest_NQR_line_MHz": 32.0}, "Cl4": {"Vzz_1e21_V_per_m2": 7.69, "asymmetry": 0.14, "Vzz_axis": "towards a neighbouring Ta", "isotope": "35Cl", "quadrupole_coupling_size_MHz": 15.2, "highest_NQR_line_MHz": 7.62}, "Cl5": {"Vzz_1e21_V_per_m2": 24.5, "asymmetry": 0.04, "Vzz_axis": "towards a neighbouring As", "isotope": "35Cl", "quadrupole_coupling_size_MHz": 48.4, "highest_NQR_line_MHz": 24.2}, "Cl6": {"Vzz_1e21_V_per_m2": 32.3, "asymmetry": 0.01, "Vzz_axis": "towards a neighbouring P", "isotope": "35Cl", "quadrupole_coupling_size_MHz": 63.7, "highest_NQR_line_MHz": 31.9}, "Cl7": {"Vzz_1e21_V_per_m2": 24.3, "asymmetry": 0.05, "Vzz_axis": "towards a neighbouring As", "isotope": "35Cl", "quadrupole_coupling_size_MHz": 48.1, "highest_NQR_line_MHz": 24.1}, "Cl8": {"Vzz_1e21_V_per_m2": 8.06, "asymmetry": 0.13, "Vzz_axis": "towards a neighbouring Ta", "isotope": "35Cl", "quadrupole_coupling_size_MHz": 15.9, "highest_NQR_line_MHz": 7.98}, "Cl9": {"Vzz_1e21_V_per_m2": 8.17, "asymmetry": 0.21, "Vzz_axis": "towards a neighbouring Ta", "isotope": "35Cl", "quadrupole_coupling_size_MHz": 16.1, "highest_NQR_line_MHz": 8.13}}}, "structure": {"cell": {"a": 9.91, "b": 15.746, "c": 11.375}, "sites": [["Ta", "4a", 0, 0.2114, 0], ["As", "4a", 0, 0.4561, 0.1477], ["P", "4a", 0, 0.1339, 0.4651], ["Cl", "4a", 0, 0.0913, 0.124], ["Cl", "4a", 0, 0.1326, 0.6361], ["Cl", "4a", 0, 0.2513, 0.4116], ["Cl", "4a", 0, 0.3327, 0.8801], ["Cl", "4a", 0, 0.4446, 0.3413], ["Cl", "8b", 0.1606, 0.0766, 0.4061], ["Cl", "8b", 0.1678, 0.454, 0.6328], ["Cl", "8b", 0.1687, 0.1493, 0.8841], ["Cl", "8b", 0.1689, 0.2739, 0.1209]], "relaxed_in": "r²SCAN+rVV10", "starting_structure": "a measured one from the Crystallography Open Database"}, "ground_state": {"method": "r²SCAN+rVV10", "program": "dft", "energy_above_hull_meV_per_atom": 6, "magnetic_order": "none"}, "notes_on_the_results": {"notes": ["By Löwdin's projections, Cl2's p orbital along the axis of Vzz holds 1.33 electrons, and the two across it 1.88 each on average; Cl3's p orbital along the axis of Vzz holds 1.33 electrons, and the two across it 1.88 each on average; Cl6's p orbital along the axis of Vzz holds 1.34 electrons, and the two across it 1.88 each on average. These counts move charge from anions to cations, so they compare only between sites with like neighbours, and to about 0.03 electron. In our tests such counts followed large changes of a gradient, but not always those of about 10%.", "The remaining notes are on the crystal's structure and ground state.", "Its volume ends 6% smaller than in the measured structure from which it began. The calculation leaves out thermal and zero-point expansion."]}, "run_times": {"this_property": ["r²SCAN+rVV10 single point with electric field gradients (32 atoms, 48 k-points): 27 s on 16 vCPUs (AMD EPYC).", "r²SCAN+rVV10 single point (32 atoms, 48 k-points): 36 s on 16 vCPUs (AMD EPYC).", "Together these used 17 vCPU-minutes."]}}